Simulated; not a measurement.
{"formula": "MnCo2", "space_group": "P-3m1", "property": "magnetic ground state among collinear orders", "method": {"name": "r²SCAN", "program": "dft", "known_error": "On metals of V to Ni other than oxides and halides in our tests, it told rightly whether a magnet has a net moment or is an antiferromagnet in 82 of 96, made strong magnets' net moments 14% too large on average, and gave moments to 13 of 22 that have no magnetic order. Its competing phases and elements may have used one too. Put on one zero, their energies agreed within 0.13 meV per atom in nine of ten, but about one magnetic run in fifty ended in another state."}, "notes": ["The moments are spins alone, and a site's is that within a sphere whose radius is about 0.4 of its atom's shortest bond.", "Moments that are too large can reverse the polarisation's sign, as they do in iron.", "r²SCAN puts the magnetic metals Cr, Fe and Co too low in energy beside many of their compounds, so one that has been made can seem unstable, most of all where that element is among its competing phases.", "In our tests r²SCAN made most magnetic metals' net moments too large, a few by over half. A weak moment can be several times too large, and even a large one may not be real.", "r²SCAN's large moments on Mn made several metals' volumes over 5% too large in our tests."], "caution": "Some of these results are doubtful; see the notes after them.", "values": {"magnetic_order": "ferromagnetic", "kind_of_order_is_decided_in_this_method": true, "net_moment_μB_per_formula_unit": 7.22, "magnetisation_T": 2.37, "site_moments_μB": {"Mn": 3.4, "Co": 2.03}, "spin_polarisation_at_fermi_level_percent": -50, "list_of_orders": [{"order": "parallel spins", "energy_meV_per_magnetic_atom": 0}, {"order": "spins opposed in 1/6 of the Co–Co pairs at 2.44 Å and 1/6 of the Co–Mn pairs at 2.49 Å", "energy_meV_per_magnetic_atom": 122}, {"order": "spins opposed in 2/3 of the Co–Co pairs at 2.44 Å and 1/3 of the Co–Mn pairs at 2.49 Å", "energy_meV_per_magnetic_atom": 208}, {"order": "spins opposed in all of the Co–Co pairs at 2.44 Å and none of the Co–Mn pairs at 2.49 Å (1.5 μB on Co)", "energy_meV_per_magnetic_atom": 235}, {"order": "Co opposed to Mn (spins opposed in none of the Co–Co pairs at 2.44 Å and all of the Co–Mn pairs at 2.49 Å)", "energy_meV_per_magnetic_atom": 311}]}, "structure": {"cell": {"a": 4.022, "c": 2.535}, "sites": [["Mn", "1a", 0, 0, 0], ["Co", "2d", "1/3", "2/3", 0.3563]], "relaxed_in": "r²SCAN", "starting_structure": "a calculated one from the Alexandria database"}, "ground_state": {"method": "r²SCAN", "program": "dft", "energy_above_hull_meV_per_atom": 108}, "notes_on_the_results": {"notes": ["By their coarse meshes of k-points, the list's energies can be several meV off.", "The polarisation is averaged over about 0.1 eV, and is negative since it favours the minority spin.", "The crystal lies 108 meV per atom above another structure of this formula, one from our own calculations in space group Cmmm.", "This is the lowest state found from ten collinear starts. The list's distances and energies, per Mn or Co atom, are from rougher runs with fewer k-points, on the structure relaxed from parallel spins. With the two compared states relaxed and with the full k-points, the best other state of short period lies 190 meV per Mn or Co atom higher. An order that turns over less often, as with two layers up and two down, lies closer to parallel spins, at +104 meV per Mn or Co atom with the full k-points, but isn't counted as the best other state. The list leaves out further states, from +223 up."]}}